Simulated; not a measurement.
{"formula": "LiAl5Se8", "space_group": "P-42m", "property": "spin–orbit splittings at the band edges", "method": {"name": "r²SCAN with spin–orbit coupling", "program": "dft", "known_error": "In our tests on 11 semiconductors with no atom heavier than tellurium, r²SCAN's split-off energies were typically 5% under the measured ones (in Carrier and Wei, arXiv:cond-mat/0403409), while its gaps are usually too narrow, and its spin splittings have had only one test against measurement (Sakano et al., arXiv:1205.3005)."}, "notes": ["The bands, and so the gap, were made self-consistent with spin–orbit coupling, with no atom moved.", "Coordinates of k are in the reciprocal axes of the conventional cell.", "The remaining notes are on the crystal's structure and ground state.", "The gap in r²SCAN+rVV10 is typically 20 to 30% too narrow, by our tests."], "structure": {"cell": {"a": 5.43, "c": 11.436}, "sites": [["Li", "1a", 0, 0, 0], ["Al", "1b", 0.5, 0.5, 0.5], ["Al", "4m", 0, 0.5, 0.2524], ["Se", "4n", 0.237, 0.237, 0.3864], ["Se", "4n", 0.2601, 0.2601, 0.8668]], "relaxed_in": "r²SCAN+rVV10", "starting_structure": "a calculated one, made by putting other elements into a structure from the Materials Project or the Crystallography Open Database and relaxing it with the learned potential PET-OMat"}, "values": {"r²SCAN_gap_without_the_coupling_eV": 2.29, "r²SCAN_gap_with_the_coupling_eV": 2.28, "valence_top_at": "near k = (0.5, 0.5, 0.33)", "conduction_bottom_at": "near k = (0, 0, 0.04)", "valence_spin_splitting_meV": 0, "valence_spin_splitting_coefficient_α_eV_Å": "under 0.05", "conduction_spin_splitting_meV": 0}, "ground_state": {"method": "r²SCAN+rVV10", "program": "dft", "energy_above_hull_meV_per_atom": 12, "magnetic_order": "none"}, "notes_on_the_results": {"notes": ["Without the coupling, neither edge is a threefold level that lies clear of the other bands, so no split-off energy is given.", "Spins at the valence edge: the band's two branches lie within 1 meV of each other. Near A they have no splitting that is linear in k, or one with a coefficient under 0.05 eV Å. The fit gives about 0.019, which is too small to be resolved here.", "Spins at the conduction edge: the band's two branches lie within 1 meV of each other. The edge lies 0.023 Å⁻¹ from Γ, where time reversal makes them meet, and 1.2 meV lower than the band there. That is more than the splitting, so the edge has been moved by something else, and no linear coefficient describes it."]}, "run_times": {"this_property": ["r²SCAN single point, 2 runs (14 atoms): 16 s (32 k-points) and 39 s (128 k-points) on 4 vCPUs (Intel Xeon).", "r²SCAN single point with band energies, 3 runs (14 atoms, 32 k-points): from 19 s (bands at 6 k-points) to 45 s (bands at 43 k-points) on 4 vCPUs (Intel Xeon), summing to 90 s.", "r²SCAN+SOC single point with band energies (14 atoms, 32 k-points, with a search for the band edges over many further k-points): 66 s on 16 vCPUs (Intel Xeon).", "Together these used 27 vCPU-minutes."]}}